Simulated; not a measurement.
{"formula": "DyPSe4", "space_group": "P-1", "property": "band gap", "method": {"name": "HSE06, without phonons or spin–orbit coupling", "program": "our DFT code", "known_error": "In our tests on six semiconductors with 4f electrons in the core, HSE06's gap was narrower than the measured one, mostly an edge of absorption, by 0.35 eV on average and by up to 0.6."}, "notes": ["HSE06's band edges were sought on its k-mesh, at points where the ground state's bands lie at or near their edges, and where its own levels pointed to a narrower gap. So a place that symmetry doesn't fix is usually taken from those bands, and is only rough.", "Real 4f levels can lie within the gap, and absorb light below it.", "Coordinates of k are in the reciprocal axes of the conventional cell.", "The remaining notes are on the crystal's structure and ground state.", "Dy is calculated as trivalent, with its 4f electrons held in the core, so their moment and levels are left out. Its PAW file is pslibrary's, regenerated with an added f projector that was set by agreement with VASP."], "structure": {"cell": {"a": 6.651, "b": 6.847, "c": 7.139, "alpha": 85.66, "beta": 87.85, "gamma": 83.25}, "sites": [["Dy", "2i", 0.2068, 0.2066, 0.0643], ["P", "2i", 0.305, 0.7627, 0.7971], ["Se", "2i", 0.085, 0.0284, 0.7354], ["Se", "2i", 0.1117, 0.525, 0.7601], ["Se", "2i", 0.386, 0.7694, 0.0968], ["Se", "2i", 0.4277, 0.2577, 0.3855]], "relaxed_in": "r²SCAN+rVV10", "starting_structure": "a calculated one from the Open Quantum Materials Database"}, "values": {"band_gap_eV": 1.97, "gap_type": "indirect", "valence_top_at": "near k = (−0.35, 0.04, 0.14)", "conduction_bottom_at": "near k = (0.07, 0.01, 0.3)", "least_direct_gap_eV": 2.04, "least_direct_gap_at": "near k = (0.1, 0.01, 0.39)"}, "ground_state": {"method": "r²SCAN+rVV10", "program": "our DFT code", "energy_above_hull_meV_per_atom": 0, "band_gap_eV": 1.44, "magnetic_order_without_4f_moments": "none"}, "run_times": {"this_property": ["Our DFT code, HSE06 single point with band energies (12 atoms, 48 k-points, bands at 8 k-points): 4.1 min on 32 vCPUs (Intel Xeon)."]}}